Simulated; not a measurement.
{"formula": "Y2PdO4", "space_group": "Pbca", "property": "elastic stiffness", "method": {"name": "r²SCAN, from the stresses under small strains with the atoms relaxed, at 0 K", "program": "dft", "known_error": "In our tests of r²SCAN on semiconductors and insulators without moments, the bulk modulus was typically 6% from the measured one (167 crystals), and the shear modulus 4%, mostly too high (57)."}, "caution": "Some of these results are doubtful; see the notes after them.", "structure": {"cell": {"a": 5.54, "b": 5.563, "c": 11.919}, "sites": [["Y", "8c", 0.0089, 0.0382, 0.3416], ["Pd", "4a", 0, 0, 0], ["O", "8c", 0.1801, 0.6809, 0.9902], ["O", "8c", 0.2421, 0.211, 0.7439]], "relaxed_in": "r²SCAN", "starting_structure": "a calculated one from the Open Quantum Materials Database"}, "values": {"bulk_modulus_GPa": null, "shear_modulus_GPa": null, "young_modulus_GPa": null, "poisson_ratio": null, "elastically_stable": null, "elastic_constants_GPa": null, "density_g_per_cm3": 6.3}, "ground_state": {"method": "r²SCAN", "program": "dft", "energy_above_hull_meV_per_atom": 16, "magnetic_order": "none"}, "notes_on_the_results": {"notes": ["A strain of about 1% moves atoms by up to 0.17 Å, too far for the stresses to be taken as linear in it, so there are no reliable elastic constants. The crystal is very soft along that motion, or unstable. Atoms of the site Y move furthest, one of them roughly along b, under the strain ε₁ = +1%, ε₄ = +1.5% (x along a and y in the plane of a and b).", "A linear fit to the stresses all the same gives, in GPa, C₁₁ = 255, C₁₂ = 125, C₁₃ = 50.0, C₂₂ = 339, C₂₃ = 87.6, C₃₃ = 211, C₄₄ = 22.6, C₅₅ = 5.1, C₆₆ = 67.0 (atoms relaxed under strains of about 1%, x along a and y in the plane of a and b). Hill's mean of those gives a bulk modulus of 141 GPa and a shear modulus of 36.5 GPa. These numbers may be far off, and don't count as results.", "The remaining notes are on the crystal's structure and ground state.", "In our tests on compounds of Rh, Ir, Pd, Pt or Au with oxygen or a halogen, so narrow a gap in r²SCAN was typically 45 to 65% narrower than HSE06's, which may itself be too wide."]}, "run_times": {"this_property": ["r²SCAN relaxation in a fixed cell for the elastic constants, 6 runs (28 atoms, 144 k-points): from 21 s to 1.8 min (both of those: 5 steps) on 16 vCPUs, summing to 5.8 min."]}}